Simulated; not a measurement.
{"formula": "TlPtH2Cl8", "space_group": "C2/m", "property": "magnetic ground state among collinear orders", "method": {"name": "r²SCAN+rVV10", "program": "dft", "known_error": "On insulators without a U in our tests, it told rightly whether a magnet has a net moment or is an antiferromagnet in 124 of 135, missed measured ordered moments by 0.4 μB on average, and gave an order to 9 of 22 that really have none. Its competing phases and elements may have used any of our builds. Put on one zero, their energies agreed within 0.13 meV per atom in nine of ten, but about one magnetic run in fifty ended in another state."}, "notes": ["The moments are spins alone, and a site's is that within a sphere whose radius is about 0.4 of its atom's shortest bond.", "A label such as Cl3 counts that element's sites, in the structure's order.", "The values with spin–orbit coupling rest on a further run, with no atom moved and the spins started along c. All the others leave it out."], "caution": "Some of these results are doubtful; see the notes after them.", "values": {"magnetic_order": "antiferromagnetic", "kind_of_order_is_decided_in_this_method": true, "net_moment_μB_per_formula_unit": 0.0, "site_moments_μB": {"Tl": [0.24, -0.24], "Pt": [0.05, -0.05], "Cl3": [0.1, -0.1]}, "with_spin_orbit": {"sizes_of_spin_moments_μB": {"Tl": 0.24}}, "without_it_on_the_same_k_points": {"sizes_of_spin_moments_μB": {"Tl": 0.24}}, "list_of_orders": [{"order": "the ground state's order (spins opposed in half of the Tl–Tl pairs at 6.18 Å and none at 7.70 Å)", "energy_meV_per_magnetic_atom": -6.0}, {"order": "spins opposed in half of the Tl–Tl pairs at 6.18 Å and all at 7.70 Å", "energy_meV_per_magnetic_atom": -5.0}, {"order": "spins opposed in none of the Tl–Tl pairs at 6.18 Å and all at 7.70 Å", "energy_meV_per_magnetic_atom": -0.7}, {"order": "spins opposed in all of the Tl–Tl pairs at 6.18 Å and all at 7.70 Å", "energy_meV_per_magnetic_atom": -0.5}, {"order": "parallel spins", "energy_meV_per_magnetic_atom": 0}]}, "structure": {"cell": {"a": 10.024, "b": 7.208, "c": 7.703, "beta": 95.47}, "sites": [["Tl", "2a", 0, 0, 0], ["Pt", "2c", 0, 0, 0.5], ["H", "4i", 0.2731, 0, 0.7846], ["Cl", "4i", 0.2336, 0, 0.5242], ["Cl", "4i", 0.2993, 0, 0.9592], ["Cl", "8j", 0.0039, 0.2334, 0.7085]], "relaxed_in": "r²SCAN+rVV10", "starting_structure": "a calculated one from the Alexandria database"}, "ground_state": {"method": "r²SCAN+rVV10", "program": "dft", "energy_above_hull_meV_per_atom": 51}, "notes_on_the_results": {"notes": ["By their coarse meshes of k-points, the list's energies can be several meV off.", "The crystal's relaxation began in space group P-1 with 12 atoms in the primitive cell, and ended within 0.03 Å of the higher symmetry of space group C2/m.", "Spins are opposed in half of the Tl–Tl pairs at 6.17 Å and in all at 7.21 Å. The spins form alternating (1 −1 0) layers, 5.8 Å apart. With its spins parallel, the net moment is 1.00 μB per formula unit, which counts the spin outside the spheres too.", "This is the lowest state found from 11 collinear starts. The list's distances and energies, per Tl, are from rougher runs with fewer k-points, on the structure relaxed from parallel spins. With the two compared states relaxed and with the full k-points, this state lies 6.3 meV per Tl below parallel spins. The list leaves out further states, from +0.3 up.", "In r²SCAN+rVV10, a gap as narrow as this crystal's is often half the real one, or less."]}}